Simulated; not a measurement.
{"formula": "CsCaHfF7", "space_group": "Cmcm", "property": "spin–orbit splittings at the band edges", "method": {"name": "r²SCAN with spin–orbit coupling", "program": "dft", "known_error": "In our tests on 11 semiconductors with no atom heavier than tellurium, r²SCAN's split-off energies were typically 5% under the measured ones (in Carrier and Wei, arXiv:cond-mat/0403409), while its gaps are usually too narrow, and its spin splittings have had only one test against measurement (Sakano et al., arXiv:1205.3005)."}, "notes": ["The bands, and so the gap, were made self-consistent with spin–orbit coupling, with no atom moved.", "The crystal has an inversion, which with time reversal keeps every level twofold, so no band's spins are split.", "Coordinates of k are in the reciprocal axes of the conventional cell.", "The remaining notes are on the crystal's structure and ground state.", "The gap of a halide in r²SCAN is typically 25 to 35% too narrow, by our tests."], "values": {"r²SCAN_gap_without_the_coupling_eV": 7.55, "r²SCAN_gap_with_the_coupling_eV": 7.55, "valence_top_at": "zone-boundary point k = (0, 1, 0)", "conduction_bottom_at": "Γ", "valence_spin_splitting_meV": 0, "valence_spin_splitting_coefficient_α_eV_Å": 0, "conduction_spin_splitting_meV": 0, "conduction_spin_splitting_coefficient_α_eV_Å": 0}, "structure": {"cell": {"a": 6.869, "b": 11.378, "c": 8.607}, "sites": [["Cs", "4a", 0, 0, 0], ["Ca", "4c", 0, 0.3102, 0.25], ["Hf", "4c", 0, 0.692, 0.25], ["F", "4c", 0, 0.5121, 0.25], ["F", "8f", 0, 0.3016, 0.5155], ["F", "8g", 0.1752, 0.8429, 0.25], ["F", "8g", 0.2078, 0.1441, 0.25]], "relaxed_in": "r²SCAN", "starting_structure": "a guess, made by putting other elements into another crystal's structure, and relaxing or resizing it with learned potentials"}, "ground_state": {"method": "r²SCAN", "program": "dft", "energy_above_hull_meV_per_atom": 0, "magnetic_order": "none"}, "notes_on_the_results": {"notes": ["Without the coupling, neither edge is a threefold level that lies clear of the other bands, so no split-off energy is given."]}, "run_times": {"this_property": ["r²SCAN+SOC single point with band energies (20 atoms, 36 k-points, with a search for the band edges over many further k-points): 30 s on 16 vCPUs (Intel Xeon)."]}}